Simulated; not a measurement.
{"formula": "ScFeRhSi2", "space_group": "I-4m2", "property": "Bader charges", "method": {"name": "r²SCAN, with Bader's analysis of the density", "program": "our DFT code", "known_error": "In our tests on over 100 crystals, our DFT code's and VASP's mean charges of an element differed by 0.01 e in the median, and by about 0.3 e at most, in perchlorates, where our DFT code's match a calculation with all the electrons."}, "notes": ["A Bader charge is not an oxidation state: in a salt it's usually smaller, and in an alloy it also counts how the atoms share the space.", "Our own script averages the atoms' charges, and gives any maximum of the density on a bond between two like atoms of a non-metal or metalloid to those atoms.", "Electrons between the atoms, as in an electride, count as an atom's unless the density has a maximum there.", "The remaining notes are on the crystal's structure and ground state.", "r²SCAN puts the magnetic metals Cr, Fe and Co too low in energy beside many of their compounds, so one that has been made can seem unstable, most of all where that element is among its competing phases.", "r²SCAN can give a metal moments that are too large, or that the real one lacks, and can choose the wrong order."], "caution": "The crystal's structure or ground state is in some doubt; see the notes after the results.", "values": {"mean_charges_e": {"Sc": 1.65, "Fe": -0.24, "Rh": -1.55, "Si": 0.06}, "mean_basin_volumes_Å3": {"Sc": 11.3, "Fe": 13.4, "Rh": 19.9, "Si": 14.6}}, "structure": {"cell": {"a": 3.93, "c": 9.568}, "sites": [["Sc", "2a", 0, 0, 0], ["Fe", "2c", 0, 0.5, 0.25], ["Rh", "2d", 0, 0.5, 0.75], ["Si", "4e", 0, 0, 0.3764]], "relaxed_in": "r²SCAN", "starting_structure": "a calculated one from the Alexandria database"}, "ground_state": {"method": "r²SCAN", "program": "our DFT code", "energy_above_hull_meV_per_atom": 64, "magnetic_order": "antiferromagnetic"}, "notes_on_the_results": {"notes": ["The remaining notes are on the crystal's structure and ground state.", "In its magnetic order, a distortion strains the crystal by up to 0.2% and shifts atoms by up to 0.02 Å, which is averaged out in the structure that is given."]}, "run_times": {"this_property": ["Our DFT code, r²SCAN single point with Bader charges (10 atoms, 600 k-points, spin-polarised): 2.8 min on 16 vCPUs (AMD EPYC)."]}}